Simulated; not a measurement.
{"formula": "Sr4HfTi3O12", "space_group": "Cmmm", "property": "Bader charges", "method": {"name": "r²SCAN, with Bader's analysis of the density", "program": "our DFT code", "known_error": "In our tests on over 100 crystals, our DFT code's and VASP's mean charges of an element differed by 0.01 e in the median, and by about 0.3 e at most, in perchlorates, where our DFT code's match a calculation with all the electrons."}, "notes": ["Sites are numbered by element in the order of the structure's list, and are given only where an element's atoms differ by 0.05 e or more.", "A Bader charge is not an oxidation state: in a salt it's usually smaller, and in an alloy it also counts how the atoms share the space.", "Our own script averages the atoms' charges, and gives any maximum of the density on a bond between two like atoms of a non-metal or metalloid to those atoms.", "The values leave out spin–orbit coupling.", "The remaining notes are on the crystal's structure and ground state.", "The gap in r²SCAN is typically 20 to 30% too narrow, by our tests."], "structure": {"cell": {"a": 7.921, "b": 15.817, "c": 3.978}, "sites": [["Sr", "8p", 0.2419, 0.1278, 0], ["Hf", "2c", 0.5, 0, 0.5], ["Ti", "2d", 0, 0, 0.5], ["Ti", "4j", 0, 0.2493, 0.5], ["O", "2a", 0, 0, 0], ["O", "2b", 0.5, 0, 0], ["O", "4f", 0.25, 0.25, 0.5], ["O", "4h", 0.2417, 0, 0.5], ["O", "4i", 0, 0.2466, 0], ["O", "4j", 0, 0.1249, 0.5], ["O", "4j", 0, 0.3696, 0.5]], "relaxed_in": "r²SCAN", "starting_structure": "a calculated one from the Materials Project"}, "values": {"mean_charges_e": {"Sr": 1.63, "Hf": 2.67, "Ti": 2.34, "O": -1.35}, "charges_of_unlike_sites_e": {"O1": -1.34, "O2": -1.42, "O3": -1.34, "O4": -1.37, "O5": -1.34, "O6": -1.34, "O7": -1.36}, "mean_basin_volumes_Å3": {"Sr": 16.0, "Hf": 9.3, "Ti": 6.7, "O": 13.0}}, "ground_state": {"method": "r²SCAN", "program": "our DFT code", "energy_above_hull_meV_per_atom": 22, "magnetic_order": "none"}, "run_times": {"this_property": ["Our DFT code, r²SCAN single point with Bader charges (20 atoms, 168 k-points): 30 s on 4 vCPUs (AMD EPYC)."]}}